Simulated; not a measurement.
{"formula": "MgVFe4", "space_group": "F-43m", "property": "magnetocrystalline anisotropy and orbital moments", "method": {"name": "r²SCAN with spin–orbit coupling, by second variation with a local stand-in for r²SCAN's exchange–correlation kernel in the spins' response", "program": "dft", "known_error": "We haven't tested its orbital moments against measurements."}, "notes": ["Orbital moments are means over a site's atoms, within atomic spheres, in second variation, and positive where parallel to the atom's spin.", "The finest k-mesh has 512 points, with 56 empty bands and a smearing of 0.1 eV.", "The remaining notes are on the crystal's structure and ground state.", "r²SCAN puts the magnetic metals Cr, Fe and Co too low in energy beside many of their compounds, so one that has been made can seem unstable, most of all where that element is among its competing phases.", "r²SCAN can give a metal moments that are too large, or that the real one lacks, and can choose the wrong order."], "values": {"anisotropy_constant_MJ_per_m3": null, "spin_magnetisation_T": 1.02, "orbital_moments_μB": {"spins along a": {"V": -0.034, "Fe": 0.039}}}, "structure": {"cell": {"a": 6.852}, "sites": [["Mg", "4a", 0, 0, 0], ["V", "4c", 0.25, 0.25, 0.25], ["Fe", "16e", 0.6258, 0.6258, 0.6258]], "relaxed_in": "r²SCAN", "starting_structure": "a calculated one from the Alexandria database"}, "ground_state": {"method": "r²SCAN", "program": "dft", "energy_above_hull_meV_per_atom": 116, "magnetic_order": "ferrimagnetic"}, "notes_on_the_results": {"notes": ["In the calculated order, spins are parallel out to 2.44 Å, and opposed in all of the Fe–V pairs at 2.84 Å. The real crystal's pattern can be another.", "Spin–orbit coupling is added to the collinear state by second variation. In r²SCAN the spin moments within atomic spheres are Mg −0.13, V −2.41, Fe 2.60 μB.", "The crystal and its order are cubic, so to second order in the coupling no direction is favoured. The fourth-order constant that is left isn't calculated. In a metal it is usually some hundredths of a MJ/m³, but can be much more where an atom has a large orbital moment."]}, "run_times": {"this_property": ["r²SCAN single point with force-theorem magnetic anisotropy (6 atoms, 8×8×8 k-mesh, spin-polarised): 48 s on 4 vCPUs (Intel Xeon)."]}}